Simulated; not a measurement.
{"step": "CH3CHCH3* → CH3CHCH2* + H*", "face": "θ-CuAl₂(101)", "about": "Part of a network of reactions for the thermal atomic layer deposition of CuAl2 on itself. The slab was cut from the crystal at rev-vdW-DF2's lattice (a = 6.044, c = 4.870 Å), and is 6.3 Å thick, with its lowest 42% of atoms held and Al and Cu outermost. In rev-vdW-DF2 its surface energy is 20% above that of the lowest face that was tried, (001), at chemical potentials midway between those of the film's equilibria with its two neighbouring solids. In rev-vdW-DF2's tests of this slab with Cl, CO and an adatom, a finer k-mesh than the energies' moved an energy of adsorption by up to 0.03 eV (2.5%), a wider cell (where the site was the same) by 0.01 eV (1.1%), and more held layers by 0.11 eV (10.4%), where the percentages are of those energies' mean size. By rev-vdW-DF2's static energies this ending would take up more Al even at the film's Al-poor limit, so a lone fragment here binds to a face that would probably be partly covered. The film is taken to be this form of the crystal, though it may grow in another, or be amorphous.", "method": "Plane-wave PAW DFT in our DFT code. rev-vdW-DF2 made the structures and vibrations, from starts that learned potentials proposed, and r²SCAN+rVV10, optB88-vdW and RPBE are single points on those structures. optB88-vdW is close kin to rev-vdW-DF2, so their agreement shows little, and RPBE has no dispersion, so it binds large fragments too weakly. A star marks what is adsorbed. Each fragment is alone in its cell on a clean face, where a film that grows is crowded and rough. Energies are electronic, with no zero-point energy unless they say so. The slab is Al48Cu24, with its lowest 30 atoms held, in a cell of 1.41 nm² by 22.5 Å, with a dipole correction. Its k-mesh is 2×2 shifted for structures and 3×3 shifted for energies, which are extrapolated from a Gaussian smearing of 0.2 eV. Each energy had a search for lower electronic states. rev-vdW-DF2's also tested for a magnet, and the other methods have spin only where it found one. Wavenumbers are with the slab held still, so by the reduced mass the stretch of a bond to one of its atoms is too low, by up to about half where that atom is much the lighter. Reactants and products are each at their lowest found, and apart, from runs that aren't among those timed here. Atoms count as bonded within 1.22 times the sum of their covalent radii plus 0.1 Å, and hollows of different stacking aren't told apart.", "search": "The learned potential PET-MAD began 18 scans and 40 guesses with the bonds half made, and refined the lowest, which it also tried at 24 other places. Another learned potential climbed from 32 copies of the lowest tops. DFT tried 4 of the lowest paths, and a lower one may exist. Moves between sites and conformers are taken to be faster than the step. One calculator jumped between all these structures, which is the likely cause of any warning on its trajectory's energy.", "known_errors": ["Against 15 barriers of small molecules on Ru, Rh, Ir and NiAl, derived from measurements (three are those of functionals that match molecular beams, one of them RPBE), the mean absolute error was 0.41 eV (46% of the mean size) in rev-vdW-DF2, 0.50 (55%) in r²SCAN+rVV10, 0.35 (39%) in optB88-vdW and 0.16 (18%) in RPBE. On average rev-vdW-DF2 put the 7 from the gas 0.56 eV (77%) too low, the 5 splittings on the surface 0.29 eV (31%) too low and the 3 recombinations 0.28 eV (22%) too high. In rev-vdW-DF2, 29 differences between them of over 0.2 eV (0.87 on average) were 58% off, and 86% had the right sign. So rev-vdW-DF2 missed our pass mark (0.2 eV and 25%, with differences under 50% off and 85% right in sign). RPBE met it. Trends between faces are barely tested. No measured case had a halogen, a precursor or a large ligand, or was on Mo or a silicide.", "A random 162 steps were searched again on PET-MAD alone, about three times as hard and from another seed. In rev-vdW-DF2 its top was over 0.1 eV lower (about 14% of a typical barrier) in 24, and that much higher in 11. Only 10 of the lower ones were converged saddles that lead to the products, and those were at most 0.5 eV lower.", "As a test of the program alone, VASP made r²SCAN+rVV10 single points on the same structures for 1099 steps of smaller fragments without spin. Its barriers differed from our DFT code's by a mean 0.004 eV (0.6% of their mean size), and by at most 0.03."], "outcome": "The top is a saddle that was converged on DFT's forces, with a negative curvature along its mode. DFT relaxations from its two sides gave the structures before and after it. Those could stop at 0.05 eV/Å, so either may be a shelf and no true minimum.", "top_above_the_reactants_eV": {"rev-vdW-DF2": 1.44, "r²SCAN+rVV10": 1.52, "optB88-vdW": 1.48, "RPBE": 1.49, "range": "0.08 eV, 5% of their mean size (0.08 eV without RPBE)"}, "reaction_energy_eV": {"rev-vdW-DF2": 0.65, "r²SCAN+rVV10": 0.65, "optB88-vdW": 0.64, "RPBE": 0.8, "range": "0.16 eV, 23% of their mean size (0.01 eV without RPBE)", "signs": "agree"}, "rates": {"about": "By transition-state theory, at kT/h over the highest in free energy of the top and the two sides, with no tunnelling, diffusion or count of equivalent paths. Where two fragments meet, a constant is per site, and is to be multiplied by both coverages. The adsorbate's atoms vibrate harmonically on a rigid slab, with imaginary modes and those under 50 cm⁻¹ raised to that, which understates the entropy of what is loosely bound.", "°C": [200, 300, 400], "forward": {"rev-vdW-DF2_zero_point_change_to_the_top_eV": -0.19, "rev-vdW-DF2_prefactor_over_the_top_at_300_°C_per_s": "4.9e+12", "log10_rate_constant_per_s": {"rev-vdW-DF2": [-0.7, 1.7, 3.4], "r²SCAN+rVV10": [-1.6, 1.0, 2.8], "optB88-vdW": [-1.1, 1.3, 3.1], "RPBE": [-1.3, 1.2, 3.0], "range": [0.9, 0.7, 0.6], "range_without_RPBE": [0.9, 0.7, 0.6]}}, "backward": {"rev-vdW-DF2_zero_point_change_to_the_top_eV": -0.03, "rev-vdW-DF2_prefactor_over_the_top_at_300_°C_per_s": "4.4e+13", "log10_rate_constant_per_s": {"rev-vdW-DF2": [5.5, 7.0, 8.1], "r²SCAN+rVV10": [4.7, 6.3, 7.5], "optB88-vdW": [5.0, 6.5, 7.7], "RPBE": [6.6, 7.9, 8.8], "range": [1.9, 1.6, 1.3], "range_without_RPBE": [0.8, 0.7, 0.6]}}}, "in_rev-vdW-DF2": {"apart": {"CH3CHCH3*": "C to 1 Al", "CH3CHCH2*": "C to 1 Al (×2)", "H*": "H to 1 Al and 1 Cu"}, "along_the_path": {"before": {"eV_against_the_top_on_the_structures_mesh": -1.44, "parting_C1–H4_Å": 1.1, "bonded": "C to 1 Al"}, "top": {"eV_against_the_top_on_the_structures_mesh": 0.0, "parting_C1–H4_Å": 1.78, "bonded": "H to 1 Al and 1 Cu; C to 1 Al"}, "after": {"eV_against_the_top_on_the_structures_mesh": -0.45, "parting_C1–H4_Å": 3.01, "bonded": "C to 1 Al; H to 1 Al and 1 Cu"}}, "at_the_top": {"bonds_to_the_slab_Å": {"H4–Cu(s)": [1.72], "H4–Al(s)": [2.02], "C5–Al(s)": [2.17]}, "own_bonds_Å": {"C1–C5": 1.42, "C5–C7": 1.52}, "bader_charge_e": -0.75, "bader_charges_e": {"C1": -0.08, "C5": -0.42, "C7": 0.03}, "work_function_eV": {"clean": 4.6, "with_it": 4.24}, "d_band_centre_of_the_bonded_atoms_when_clean_eV": -3.3, "largest_move_of_a_slab_atom_Å": 0.13, "wavenumbers_cm-1": "731i 45 65 91 164 201 298 370 394 532 741 834 860 880 944 1015 1081 1138 1208 1339 1361 1429 1435 1455 2920 2974 2988 3001 3023 3118", "structure_Å": "C1 0.00 0.00 2.26; H2 -0.87 0.40 2.78; H3 0.85 0.67 2.16; H4 -0.73 0.69 0.79; C5 0.17 -1.40 2.10; H6 1.22 -1.72 2.04; C7 -0.76 -2.35 2.85; H8 -1.81 -2.04 2.75; H9 -0.67 -3.38 2.48; H10 -0.52 -2.35 3.93; Al(s) -0.01 1.88 -0.67; Cu(s) -2.02 0.35 -0.30; Al(s) -0.40 -1.54 0.02"}}, "run_times": ["a search for a fragment's poses with the learned potential PET-MAD (82 atoms): 336 s on 16 vCPUs (AMD EPYC).", "a search for a step's saddles with the learned potential PET-MAD (82 atoms): 1,344 s on 16 vCPUs (AMD EPYC).", "rev-vdW-DF2 search for a saddle and its ends in our DFT code, with the learned potential PET-MAD choosing the steps, 2 runs (82 atoms): 457 to 2,170 s each on 16 vCPUs (AMD EPYC, Intel Xeon).", "rev-vdW-DF2 relaxation of a slab in our DFT code (72 atoms): 53 s on 16 vCPUs (Intel Xeon).", "rev-vdW-DF2 single point on a slab in our DFT code, with a search for lower electronic states, 3 runs (72 to 82 atoms): 18 to 276 s each on 16 vCPUs (AMD EPYC, Intel Xeon).", "r²SCAN+rVV10 single point on a slab in our DFT code, with a search for lower electronic states, 2 runs (72 to 82 atoms): 94 to 152 s each on 16 vCPUs (AMD EPYC, Intel Xeon).", "optB88-vdW single point on a slab in our DFT code, with a search for lower electronic states, 2 runs (72 to 82 atoms): 28 to 36 s each on 16 vCPUs (AMD EPYC).", "RPBE single point on a slab in our DFT code, with a search for lower electronic states, 2 runs (72 to 82 atoms): 21 to 38 s each on 16 vCPUs (AMD EPYC).", "searches for saddles and their ends with a learned potential, and not DFT (82 atoms): 26 s on one shared H100.", "rev-vdW-DF2 force constants of an adsorbate by finite differences in our DFT code, 2 runs (82 atoms): 346 to 559 s each on 16 vCPUs (AMD EPYC, Intel Xeon)."]}